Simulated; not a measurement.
{"formula": "K4H3F", "space_group": "Pm-3m", "property": "electric field gradients and quadrupole couplings", "method": {"name": "r²SCAN", "program": "dft", "known_error": "In our tests on 74 crystals, 83 quadrupole couplings of various elements lay typically 10% from the measured ones, and within 25% four times in five, though small ones can be far off."}, "notes": ["The gradients are for atoms at rest. Vzz is the tensor's principal value of largest size. A coupling is the size of eQVzz/h, for the isotope's tabulated quadrupole moment Q (Stone, IAEA, INDC(NDS)-0833, 2021). A site's number counts its element's sites in the structure's order.", "Our tests had no ²H.", "The remaining notes are on the crystal's structure and ground state.", "The gap in r²SCAN is typically 20 to 30% too narrow, by our tests."], "values": {"sites": {"K1": {"Vzz_1e21_V_per_m2": 0.0}, "K2": {"Vzz_1e21_V_per_m2": 0.153, "asymmetry": 0.0, "Vzz_axis": "along ⟨100⟩ (towards a neighbouring F)", "isotope": "39K", "quadrupole_coupling_size_MHz": 0.222, "highest_NQR_line_MHz": 0.111}, "H": {"Vzz_1e21_V_per_m2": 0.0}, "F": {"Vzz_1e21_V_per_m2": 0.0}}}, "structure": {"cell": {"a": 5.536}, "sites": [["K", "1a", 0, 0, 0], ["K", "3c", 0, 0.5, 0.5], ["H", "3d", 0.5, 0, 0], ["F", "1b", 0.5, 0.5, 0.5]], "relaxed_in": "r²SCAN", "starting_structure": "a calculated one from the Alexandria database"}, "ground_state": {"method": "r²SCAN", "program": "dft", "energy_above_hull_meV_per_atom": 9, "magnetic_order": "none"}, "notes_on_the_results": {"notes": ["At H, Vzz is under 0.005 in size, and is counted as zero."]}, "run_times": {"this_property": ["r²SCAN single point with electric field gradients (8 atoms, 256 k-points): 7 s on 4 vCPUs (Intel Xeon)."]}}